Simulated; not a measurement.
{"formula": "Co4B6O13", "space_group": "I-43m", "property": "electronic permittivity and Born charges", "method": {"name": "HSE06 perturbation theory, with the ions held, on the structure from r²SCAN+U (U = 2.3 eV on Co), in its magnetic order and averaged over that order's domains", "program": "dft", "known_error": "In our tests of HSE06 on 15 magnetic insulators, beside four in which it gave no value or didn't finish, the electronic permittivity was typically 6% from the measured one, and no crystal's mean error was much over 10%, except in two compounds of Eu, whose values were 20 and 51% too high."}, "notes": ["The indices and the reflectance, at normal incidence, hold well below the gap and above the vibrations, and the polarisability is by Clausius and Mossotti's relation.", "Tensors have x along a and y in the plane of a and b, and a Born tensor is that of the atom at its site's listed position, with a row for each direction of the field. An element's sites are numbered in the structure's order.", "The structure's stability wasn't tested in HSE06.", "The remaining notes are on the crystal's structure and ground state.", "In our tests on oxides, the gap in r²SCAN with a U missed measured ones by 0.5 eV on average, and was about as often too wide as too narrow.", "r²SCAN+U can choose the wrong magnetic order, or give one to a crystal that really has none."], "values": {"electronic_permittivity": 3.18, "refractive_index": 1.78, "principal_refractive_indices": [1.784, 1.784, 1.784], "birefringence": 0.0, "reflectance_below_the_gap": 0.079, "electronic_polarisability_Å3_per_formula_unit": 21.1, "electronic_permittivity_tensor": [[3.18, 0, 0], [0, 3.18, 0], [0, 0, 3.18]], "born_charges_e": [{"site": "Co", "mean": 2.15, "tensor": [[2.15, 0.1, 0.1], [0.1, 2.15, 0.1], [0.1, 0.1, 2.15]]}, {"site": "B", "mean": 2.53, "tensor": [[2.48, 0, 0], [0, 2.55, -0.08], [0, 0.08, 2.55]]}, {"site": "O1", "mean": -1.91}, {"site": "O2", "mean": -1.82, "tensor": [[-1.81, 0.66, 0.07], [0.66, -1.81, 0.07], [0.05, 0.05, -1.85]]}]}, "structure": {"cell": {"a": 7.488}, "sites": [["Co", "8c", 0.1536, 0.1536, 0.1536], ["B", "12d", 0.25, 0.5, 0], ["O", "2a", 0, 0, 0], ["O", "24g", 0.1409, 0.1409, 0.4171]], "relaxed_in": "r²SCAN+U (U = 2.3 eV on Co)", "starting_structure": "a measured one from the Crystallography Open Database"}, "ground_state": {"method": "r²SCAN+U", "program": "dft", "energy_above_hull_meV_per_atom": 0, "magnetic_order": "antiferromagnetic"}, "run_times": {"this_property": ["HSE06 single point (23 atoms, 3×3×3 k-mesh, spin-polarised): 2.1 min on 16 vCPUs (AMD EPYC).", "HSE06 DFPT permittivity and Born charges with their ground state (23 atoms, 3×3×3 k-mesh, spin-polarised): 10 min on 32 vCPUs (AMD EPYC).", "Together these used 6.2 vCPU-hours."]}}